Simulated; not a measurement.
{"formula": "YFeB4", "space_group": "Pbam", "property": "magnetic ground state among collinear orders", "method": {"name": "r²SCAN", "program": "dft", "known_error": "On metals of V to Ni other than oxides and halides in our tests, it told rightly whether a magnet has a net moment or is an antiferromagnet in 82 of 96, made strong magnets' net moments 14% too large on average, and gave moments to 13 of 22 that have no magnetic order. Its competing phases and elements may have used any of our builds. Put on one zero, their energies agreed within 0.13 meV per atom in nine of ten, but about one magnetic run in fifty ended in another state."}, "notes": ["The moments are spins alone, and a site's is that within a sphere whose radius is about 0.4 of its atom's shortest bond.", "A label such as B2 counts that element's sites, in the structure's order.", "Plain r²SCAN's moments in the antiferromagnetic metals that we tested were about right where the measured ones are large, but 1 to 2 μB too high where those are about 2 μB or less. Plain r²SCAN also gives moments, small or large, to many metals that have no magnetic order."], "caution": "Some of these results are doubtful; see the notes after them.", "values": {"magnetic_order": "antiferromagnetic", "kind_of_order_is_decided_in_this_method": false, "net_moment_μB_per_formula_unit": 0.0, "site_moments_μB": {"Fe": [1.62, -1.62], "B2": [0.03, -0.03]}, "list_of_orders": [{"order": "parallel spins", "energy_meV_per_magnetic_atom": 0}, {"order": "the ground state's order (spins opposed in none of the Fe–Fe pairs at 3.42 Å, none at 4.78 Å and all at 4.81 Å)", "energy_meV_per_magnetic_atom": 0.9}, {"order": "spins opposed in none of the Fe–Fe pairs at 3.42 Å, all at 4.78 Å and half at 4.81 Å", "energy_meV_per_magnetic_atom": 6.4}, {"order": "spins opposed in all of the Fe–Fe pairs at 3.42 Å, none at 4.78 Å and none at 4.81 Å", "energy_meV_per_magnetic_atom": 36}]}, "structure": {"cell": {"a": 5.894, "b": 11.407, "c": 3.418}, "sites": [["Y", "4g", 0.1266, 0.15, 0], ["Fe", "4g", 0.1275, 0.4155, 0], ["B", "4h", 0.0228, 0.6907, 0.5], ["B", "4h", 0.1125, 0.5465, 0.5], ["B", "4h", 0.1395, 0.9675, 0.5], ["B", "4h", 0.2189, 0.8166, 0.5]], "relaxed_in": "r²SCAN", "starting_structure": "a calculated one from the Materials Project"}, "ground_state": {"method": "r²SCAN", "program": "dft", "energy_above_hull_meV_per_atom": 0}, "notes_on_the_results": {"notes": ["By their coarse meshes of k-points, the list's energies can be several meV off.", "The magnetic order is undecided, since the lowest states are too close to rank with confidence. One of them has a net moment of 1.5 μB per formula unit, and the values are for another. Spins are parallel out to 4.20 Å, and opposed in 2/3 of the Fe–Fe pairs at 4.79 Å and in 3/5 at 5.89 Å. The spins form (010) layers 1.9 to 3.8 Å apart, two up and two down.", "This is the lowest state found from 21 collinear starts. The list's distances and energies, per Fe, are from rougher runs with fewer k-points, on the structure relaxed from parallel spins. With the two compared states relaxed and with the full k-points, this state lies 0.4 meV per Fe below parallel spins. The list leaves out further states, from +36 up."]}}